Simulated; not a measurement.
{"formula": "PuB6", "space_group": "Pm-3m", "property": "optical response and colour of a metal", "method": {"name": "r²SCAN", "program": "dft", "known_error": "In our tests on 21 metals, its reflectance near 633 nm missed the measured one by 4 percentage points in the median, but by 19 to 28 in copper, TiN and AuAl₂, and in an earlier test by 38 in VN."}, "notes": ["The spectrum is that of independent particles, without local fields or spin–orbit coupling. The free electrons' damping isn't calculated, but taken as 0.1 eV. The transitions between bands are smeared by 0.1 eV, and their lifetimes, which would smooth peaks and dips, are left out.", "A reflectance is a flat surface's at normal incidence, and the colour is that of its mirror reflection in daylight. They and ε are means over polarisations. The film is free-standing and has that mean ε, and the sunlight is AM1.5G. The sphere is far smaller than the wavelength, and a value for a range is a mean over photon energy. The dip is the lowest clear local minimum from 390 to 750 nm, and its place is only rough.", "The lowest plasmon is taken as the first energy at which ε₁ rises through zero with an ε₂ under 2, or under 5 if that zero is sharp. The strongest peak of energy loss can lie far higher. Over 8 eV ε₁ often grazes zero, so the plasmon can be many eV wide, and another zero could have counted. Its energy hasn't been tested against measurement.", "The remaining notes are on the crystal's structure and ground state.", "A partly filled 5f shell has several states in r²SCAN, and a calculation can end in one that is up to 0.1 eV per atom above the lowest, with another gap and another ranking of the magnetic orders. In our tests, r²SCAN's volumes for metals with moments on plutonium ran from 6% too small to 10% too large.", "The ground state's moments on plutonium are the spins alone, without the orbital moments that spin–orbit coupling brings. The real moments on plutonium, and their order, may be quite different, and in many such metals they vanish.", "DFT can miss strong correlation in the 5f bands of plutonium, so the real states at the Fermi level may be quite different.", "r²SCAN can give a metal moments that are too large, or that the real one lacks, and can choose the wrong order."], "caution": "Some of these results are doubtful; see the notes after them.", "structure": {"cell": {"a": 4.113}, "sites": [["Pu", "1a", 0, 0, 0], ["B", "6f", 0.1993, 0.5, 0.5]], "relaxed_in": "r²SCAN", "starting_structure": "a measured one from the Crystallography Open Database"}, "values": {"unscreened_plasma_energy_of_free_electrons_eV": 1.38, "polarisation_of_plasmon_and_onset": "in the direction in which the crystal conducts best", "lowest_plasmon_eV": 18.42, "interband_onset_eV": null, "reflectance_percent": {"450 nm": 30, "550 nm": 31, "633 nm": 37, "650 nm": 38}, "permittivity_at_633_nm": {"ε1": 2.8, "ε2": 9.4}, "dip_in_reflectance": {"wavelength_nm": 470, "reflectance_percent": 29}, "interband_ε2": {"0.5 eV": 17, "0.75 eV": 15, "1 eV": 26, "1.25 eV": 18, "1.5 eV": 20, "2 eV": 8.9, "3 eV": 7.0, "5 eV": 8.9}, "colour_CIELAB": {"L*": 63, "a*": 4, "b*": 3, "C*": 5}, "sunlight_absorbed_by_an_opaque_piece_percent": 59, "daylight_through_a_10_nm_film_percent": 48, "width_of_hyperbolic_range_eV": null, "absorption_of_a_small_sphere_in_water_um2_per_um3": {"400 to 700 nm": 15, "700 to 1350 nm": 6.3}, "mean_interband_ε2_from_800_to_2500_nm": 19}, "ground_state": {"method": "r²SCAN", "program": "dft", "energy_above_hull_meV_per_atom": 0, "magnetic_order": "antiferromagnetic"}, "notes_on_the_results": {"notes": ["The free electrons' plasma energy is 1.38 eV (1.6 along a, 1.6 along b and 0.9 along c). The plasmon is given for light polarised in the direction in which the crystal conducts best. That polarisation's ε₁ first rises through zero at 0.30 eV, but with an ε₂ of 38 that is too damped to count as a plasmon. The lowest zero that is sharp, or has little loss, is the plasmon at 18.42 eV.", "Up to 8 eV, the mean ε₂ of the transitions between bands has local peaks of 27 at 1.0 eV and 10 at 4.0 eV. For light polarised in the direction in which the crystal conducts best, the ε₂ of the transitions between bands is already over 1 at 0.3 eV, the lowest energy that is looked at, so no onset is given. A clear window, in which it stays under 1 just above the plasmon, is looked for only where the plasmon lies under 5 eV.", "The absorption of a small sphere of it in water has no strong, clear peak between 0.5 and 5 eV, but rises to 35 μm² per μm³ by 5 eV. The sphere's plasmon needs ε₁ near −3.5 and a small ε₂.", "From 1.66 eV to 1.76 eV, ε₁ is negative for one polarisation and positive for another. But to count as hyperbolic it has to be larger in size than ε₂ in both, and no such range is 0.05 eV wide. Within that stretch it comes nearest at 1.72 eV, where ε is −0.36 + 13i along a and 3.3 + 14i along c.", "These are the figures of the magnetic order that is given, and can change much with that order. The plasma energy and colour can be far off if the moments are false. Correlation, which makes the electrons of a narrow f band heavier, is left out, so the real plasma energies are probably lower. Its magnetic order, with its orbitals, has less symmetry than the structure, and so adds to any difference between polarisations. Domains, or warmth, would average that part out. r²SCAN misplaces the f levels of Pu, so the transitions from or to them are unreliable.", "The order of its spins splits polarisations that the structure makes alike, so its contrast between polarisations and any hyperbolic range may owe something to that order, and aren't given as values.", "The remaining notes are on the crystal's structure and ground state.", "Spin–orbit coupling takes the ground state's density of states at the Fermi level from 0.36 to 0.21 per eV per atom."]}, "run_times": {"this_property": ["r²SCAN single point with independent-particle optics (14 atoms, 648 k-points, 72 empty bands, spin-polarised): 8.0 min on 16 vCPUs (AMD EPYC)."]}}